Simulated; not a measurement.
{"molecule": "HfCl2(NMe2)", "what": "How dichloro(dimethylamido)hafnium ionises, takes up an electron and breaks into ions, in the gas", "formula": "C2H6Cl2HfN", "ligands": {"NMe2": "dimethylamido"}, "about": "Each species is calculated as one molecule in vacuum, in its lowest form found. Molecules are chosen to fill series, and some have never been made.", "series": ["The ions of MCl2(NMe2), in the gas", "The ions of Hf(NMe2)X2, in the gas", "The ions of HfCl2X, in the gas", "The ions of HfClₙ(NMe2), in the gas", "The ions of HfCl₃₋ₙ(NMe2)ₙ, in the gas", "The ions of HfCl2(NMe2)ₙ, in the gas", "Ions by the loss of Cl from MCl2(NMe2), in the gas", "Ions by the loss of X from Hf(NMe2)X2, in the gas", "Ions by the loss of Cl from HfCl2X, in the gas", "Ions by the loss of Cl from HfClₙ(NMe2), in the gas", "Ions by the loss of Cl from HfCl₃₋ₙ(NMe2)ₙ, in the gas", "Ions by the loss of Cl from HfCl2(NMe2)ₙ, in the gas", "Ions by the loss of NMe2 from MCl2(NMe2), in the gas", "Ions by the loss of NMe2 from Hf(NMe2)X2, in the gas", "Ions by the loss of X from HfCl2X, in the gas", "Ions by the loss of NMe2 from HfClₙ(NMe2), in the gas", "Ions by the loss of NMe2 from HfCl₃₋ₙ(NMe2)ₙ, in the gas"], "method": {"program": "PySCF 2.15.1, with density fitting. Our own code converges most of its orbitals, by direct minimisation, moves the atoms, and does some of its sums in a faster order.", "structures": "Relaxed in ωB97X-D3(BJ) and def2-TZVP (def2-SVP on C and H past 12 atoms), with core potentials beyond Kr, and with diffuse s and p functions for an anion. Differences of its forces gave the harmonic vibrations. Hirshfeld's charges and spins rest on spherical, spin-restricted Hartree–Fock atoms in their ground configurations, with fractional fillings.", "search": "A neutral's shapes, conformers and spins were searched with the learned potential OrbMol-v2, and then with DFT. Each ion was relaxed in its likely spins, first in def2-SVP, from the neutral's structure, from forms that the potential proposed and, with up to 8 atoms, from stretched and bent ones. NMe2⁺ also started with a hydrogen moved on to the radical's N, O or S. An ion is given in the lowest form that any start reached, even if its bonds changed. Other isomers weren't searched for, and may lie lower.", "energies": "Differences of single points on those structures, with all electrons and scalar relativity (X2C), in x2c-TZVPPall with diffuse s, p and d functions (on H, x2c-TZVPall with a diffuse s). Each electronic state is the lowest found in ωB97X-D3(BJ), and the other methods start from it. Open shells are unrestricted, and so is a singlet where that was found to lower it. The main method is ωB97M-V, whose VV10 term is added after convergence, and B2GP-PLYP is a double hybrid. Each species has the spin that is lowest in ωB97M-V, unless all three other functionals put another lower. PBE0, and r²SCAN more so, tend to spread a hole or an extra electron too widely, which makes such ions too stable. An anion counts only if it holds its electron, in ωB97M-V and at its own structure, since the energy of one that doesn't depends on the basis.", "CCSD(T)": "On BHandHLYP's determinant of the same state, in x2c-QZVPPall with diffuse s to f functions (on H, x2c-TZVPPall with diffuse s and p). The empty orbitals are cut to the natural ones with fillings over about 10⁻⁴, and MP2 adds the rest. The valence is correlated, with the outer core of groups 1 to 12 and the filled d shell of groups 13 and 14. It isn't extrapolated to a complete basis.", "shared_terms": "Every method's value includes the same spin–orbit shift, from two-component X2C with Boettger's screening, in a split-valence basis, with 30% exact and 70% non-collinear Slater exchange, whose spin part is scaled where a transition metal's spin would otherwise change. In tests that scaling itself lowered a state by up to 0.14 eV (2% of an ionisation energy), and which states had it isn't recorded. The shift can also miss much of a degenerate level's lowering, which matters most in small radicals of heavy metals. Adiabatic values and thresholds are for 0 K, with the same unscaled zero-point energies. Vertical ones have none. An affinity is positive where the anion lies below the neutral.", "neutrals_whose_search_was_refined_in_PBE0-D3(BJ)_in_dft": ["HfCl2(NMe2)", "HfCl2", "NMe2"]}, "checks_against_measurements": ["On 24 measured vertical ionisation energies of transition metals' compounds (d⁰ and d¹⁰ halides and oxides, metallocenes and two carbonyls), ωB97M-V is off by a mean of 0.22 eV (2.3%), which passes the limit of 5% that was set beforehand, as do its trends. It had no case like this one, so this counts as unchecked.", "On 23 measured adiabatic ionisation energies of transition metals' compounds (small oxides, carbonyls, Cp compounds and three monofluorides), ωB97M-V is off by a mean of 0.22 eV (2.9%), which passes the limit of 5% that was set beforehand, as do its trends. It had no case like this one, so this counts as unchecked.", "On 36 measured adiabatic electron affinities of transition metals' compounds (mostly oxides and carbonyls, with only two halides), ωB97M-V is off by a mean of 0.20 eV (9.8%), which passes the limit of 12% that was set beforehand, as do its trends. It had no case like this one, so this counts as unchecked.", "On 14 measured vertical detachment energies (two thirds of them of metal halides' closed-shell anions), ωB97M-V is off by a mean of 0.13 eV (2.7%), but that is too few to judge. It gave no value for 1 more. Its mean signed error is -2.0%, and its largest is 0.22 eV. Its differences between related molecules are 17% off, and 5 of the 5 that are clearly not zero have the right sign. The other methods' mean errors are PBE0-D3(BJ) 11.1% on 14, r²SCAN-D4 15.0% on 14, B2GP-PLYP-D3(BJ) 5.4% on 14, CCSD(T) 1.2% on 14.", "On 16 measured thresholds of dissociative ionisation (of halomethanes, three hydrides and three carbonyls), ωB97M-V is off by a mean of 0.25 eV (2.1%), which passes the limit of 3% that was set beforehand, as do its trends. It had no case like this one, so this counts as unchecked.", "Vertical affinities and the other thresholds have no check of their own."], "check_of_the_search": "120 of these molecules, of up to 25 atoms, were drawn at random and calculated again from other starts, with twice the search. Of 63 main-group ones, 59 kept their ionisation energies and adiabatic affinity within 0.05 eV (about 0.5% of an ionisation energy), and in 1 a value changed by over 0.2 eV or only one search found the ion. Of 57 with a transition metal, 54 kept their ionisation energies and adiabatic affinity within 0.05 eV (about 0.5% of an ionisation energy), and in none a value changed by over 0.2 eV or only one search found the ion.", "check_in_a_second_code": "Psi4 1.11 repeated ωB97M-V's single points for 56 small molecules drawn at random, from its own first guess and with no search for the electronic state. Of 99 adiabatic ionisation energies and affinities, 88 agree within 0.02 eV (about 0.2% of an ionisation energy, or 1% of an affinity), and 9 differ by over 0.1 eV. In 8 of those Psi4's total energies are the higher, as they would be if it stopped in a higher state. The median difference is 0.3 meV. ", "doubts": ["Some of these results are doubtful; see the notes after them."], "ionisation": {"vertical_ionisation_energy": {"eV": {"ωB97M-V": 6.99, "PBE0-D3(BJ)": 7.01, "r²SCAN-D4": 7.06, "B2GP-PLYP-D3(BJ)": 6.93, "CCSD(T)": 6.96}, "agreement": "They agree on its sign, and span 0.13 eV (2% of ωB97M-V's).", "of_which_eV": {"spin–orbit": 0.01}}, "adiabatic_ionisation_energy": {"eV": {"ωB97M-V": 6.8, "PBE0-D3(BJ)": 6.8, "r²SCAN-D4": 6.83, "B2GP-PLYP-D3(BJ)": 6.76, "CCSD(T)": 6.82}, "agreement": "They agree on its sign, and span 0.07 eV (1% of ωB97M-V's).", "of_which_eV": {"zero-point": 0.03, "spin–orbit": -0.02}}, "the_ion's_relaxation_from_the_neutral's_structure_in_ωB97M-V_eV": -0.19, "the_orbital_that_is_emptied_in_ωB97M-V": {"percent_on": {"Hf 5d": 61, "Hf 6s": 32, "beyond the free atoms' filled and partly filled shells": 6}, "rms_radius_Å": 1.6, "without_that_electron_it_is_a": "singlet"}}, "attachment": {"vertical_electron_affinity": {"eV": {"ωB97M-V": 0.76, "PBE0-D3(BJ)": 0.67, "r²SCAN-D4": 0.6, "B2GP-PLYP-D3(BJ)": 0.8, "CCSD(T)": 0.89}, "agreement": "They agree on its sign, and span 0.29 eV (38% of ωB97M-V's).", "of_which_eV": {"spin–orbit": 0.01}}, "adiabatic_electron_affinity": {"eV": {"ωB97M-V": 0.85, "PBE0-D3(BJ)": 0.72, "r²SCAN-D4": 0.64, "B2GP-PLYP-D3(BJ)": 0.84, "CCSD(T)": 0.97}, "agreement": "They agree on its sign, and span 0.33 eV (39% of ωB97M-V's).", "of_which_eV": {"zero-point": 0.04, "spin–orbit": 0.0}}, "anion's_vertical_detachment_energy": {"eV": {"ωB97M-V": 1.0, "PBE0-D3(BJ)": 0.88, "r²SCAN-D4": 0.8, "B2GP-PLYP-D3(BJ)": 1.0, "CCSD(T)": 1.11}, "agreement": "They agree on its sign, and span 0.31 eV (31% of ωB97M-V's).", "of_which_eV": {"spin–orbit": 0.01}}, "the_ion's_relaxation_from_the_neutral's_structure_in_ωB97M-V_eV": -0.06, "the_extra_electron's_orbital_in_the_relaxed_anion_in_ωB97M-V": {"percent_on": {"Hf 5d": 49, "Hf 6s": 43, "beyond the free atoms' filled and partly filled shells": 6}, "rms_radius_Å": 2.1, "without_that_electron_it_is_a": "doublet"}}, "breaking": {"a_threshold_is": "The least energy that an electron has to bring, for two parts at rest in their lowest forms. An ion can appear later than that, since no barrier or rate of breaking is calculated, and attachment happens only at the molecule's resonances, which aren't calculated either. A negative threshold means that the step gives out energy. To break a bond into neutrals or an ion pair, an electron usually has to excite the molecule first, which can take several eV more than the energy given. Only the breaks that are listed were calculated, and another, such as one within a ligand or the loss of H2 or HX, may need less.", "breaks": [{"parts": [{"species": "HfCl(NMe2)", "name": "chloro(dimethylamido)hafnium", "spins": {"HfCl(NMe2)": "singlet", "HfCl(NMe2)⁺": "doublet", "HfCl(NMe2)⁻": "doublet"}, "in_ωB97M-V_eV": {"adiabatic ionisation energy": 6.64, "adiabatic electron affinity": 0.55}}, {"species": "Cl", "name": "chlorine atom", "spins": {"Cl": "doublet", "Cl⁺": "triplet", "Cl⁻": "singlet"}, "in_ωB97M-V_eV": {"adiabatic ionisation energy": 12.99, "adiabatic electron affinity": 3.59}}], "thresholds": [{"bond dissociation energy at 0 K": "HfCl2(NMe2) → HfCl(NMe2) + Cl", "eV": {"ωB97M-V": 5.16, "PBE0-D3(BJ)": 5.35, "r²SCAN-D4": 5.49, "B2GP-PLYP-D3(BJ)": 5.21, "CCSD(T)": 5.08}, "agreement": "They agree on its sign, and span 0.41 eV (8% of ωB97M-V's).", "of_which_eV": {"zero-point": -0.03, "spin–orbit": -0.08}}, {"dissociative ionisation": "e⁻ + HfCl2(NMe2) → HfCl(NMe2)⁺ + Cl + 2 e⁻", "eV": {"ωB97M-V": 11.81, "PBE0-D3(BJ)": 11.7, "r²SCAN-D4": 11.83, "B2GP-PLYP-D3(BJ)": 11.7, "CCSD(T)": 11.79}, "agreement": "They agree on its sign, and span 0.13 eV (1% of ωB97M-V's).", "of_which_eV": {"zero-point": -0.01, "spin–orbit": -0.04}, "dissociation_energy_of_HfCl2(NMe2)⁺_into_these_in_ωB97M-V_eV": 5.0}, {"dissociative ionisation": "e⁻ + HfCl2(NMe2) → HfCl(NMe2) + Cl⁺ + 2 e⁻", "eV": {"ωB97M-V": 18.15, "PBE0-D3(BJ)": 18.33, "r²SCAN-D4": 18.51, "B2GP-PLYP-D3(BJ)": 18.1, "CCSD(T)": 17.98}, "agreement": "They agree on its sign, and span 0.53 eV (3% of ωB97M-V's).", "of_which_eV": {"zero-point": -0.03, "spin–orbit": -0.05}, "dissociation_energy_of_HfCl2(NMe2)⁺_into_these_in_ωB97M-V_eV": 11.35}, {"dissociative attachment": "e⁻ + HfCl2(NMe2) → HfCl(NMe2)⁻ + Cl", "eV": {"ωB97M-V": 4.61, "PBE0-D3(BJ)": 4.7, "r²SCAN-D4": 4.89, "B2GP-PLYP-D3(BJ)": 4.65, "CCSD(T)": 4.53}, "agreement": "They agree on its sign, and span 0.36 eV (8% of ωB97M-V's).", "of_which_eV": {"zero-point": -0.08, "spin–orbit": -0.12}, "dissociation_energy_of_HfCl2(NMe2)⁻_into_these_in_ωB97M-V_eV": 5.46}, {"dissociative attachment": "e⁻ + HfCl2(NMe2) → HfCl(NMe2) + Cl⁻", "eV": {"ωB97M-V": 1.58, "PBE0-D3(BJ)": 1.83, "r²SCAN-D4": 1.92, "B2GP-PLYP-D3(BJ)": 1.71, "CCSD(T)": 1.56}, "agreement": "They agree on its sign, and span 0.36 eV (23% of ωB97M-V's).", "of_which_eV": {"zero-point": -0.03, "spin–orbit": -0.04}, "dissociation_energy_of_HfCl2(NMe2)⁻_into_these_in_ωB97M-V_eV": 2.42}, {"ion pair": "e⁻ + HfCl2(NMe2) → HfCl(NMe2)⁺ + Cl⁻ + e⁻", "eV": {"ωB97M-V": 8.22, "PBE0-D3(BJ)": 8.18, "r²SCAN-D4": 8.26, "B2GP-PLYP-D3(BJ)": 8.19, "CCSD(T)": 8.26}, "agreement": "They agree on its sign, and span 0.08 eV (1% of ωB97M-V's).", "of_which_eV": {"zero-point": -0.01, "spin–orbit": 0.0}}]}, {"parts": [{"species": "HfCl2", "name": "hafnium dichloride", "spins": {"HfCl2": "singlet", "HfCl2⁺": "doublet", "HfCl2⁻": "doublet"}, "in_ωB97M-V_eV": {"adiabatic ionisation energy": 7.66, "adiabatic electron affinity": 1.25}}, {"species": "NMe2", "name": "dimethylaminyl radical", "spins": {"NMe2": "doublet", "NMe2⁺": "singlet", "NMe2⁻": "singlet"}, "in_ωB97M-V_eV": {"adiabatic ionisation energy, to NMe2⁺ (rearranged)": 5.76, "adiabatic electron affinity": 0.47}, "notes": ["NMe2⁺ has 1 stretched or broken C–H bond (1.97 Å) and 1 new N–H contact at a bonding distance (1.02 Å).", "In the search's def2-SVP, the lowest form with the neutral's bonds is a triplet 3.2 eV higher, which may not be a minimum."]}], "thresholds": [{"bond dissociation energy at 0 K": "HfCl2(NMe2) → HfCl2 + NMe2", "eV": {"ωB97M-V": 3.94, "PBE0-D3(BJ)": 4.1, "r²SCAN-D4": 4.16, "B2GP-PLYP-D3(BJ)": 4.21, "CCSD(T)": 4.1}, "agreement": "They agree on its sign, and span 0.27 eV (7% of ωB97M-V's).", "of_which_eV": {"zero-point": -0.13, "spin–orbit": -0.01}}, {"dissociative ionisation": "e⁻ + HfCl2(NMe2) → HfCl2⁺ + NMe2 + 2 e⁻", "eV": {"ωB97M-V": 11.6, "PBE0-D3(BJ)": 11.51, "r²SCAN-D4": 11.5, "B2GP-PLYP-D3(BJ)": 11.68, "CCSD(T)": 11.72}, "agreement": "They agree on its sign, and span 0.22 eV (2% of ωB97M-V's).", "of_which_eV": {"zero-point": -0.11, "spin–orbit": 0.03}, "dissociation_energy_of_HfCl2(NMe2)⁺_into_these_in_ωB97M-V_eV": 4.8}, {"dissociative ionisation": "e⁻ + HfCl2(NMe2) → HfCl2 + NMe2⁺ (rearranged) + 2 e⁻", "eV": {"ωB97M-V": 9.69, "PBE0-D3(BJ)": 9.99, "r²SCAN-D4": 10.15, "B2GP-PLYP-D3(BJ)": 9.95, "CCSD(T)": 9.84}, "agreement": "They agree on its sign, and span 0.46 eV (5% of ωB97M-V's).", "of_which_eV": {"zero-point": 0.02, "spin–orbit": -0.01}, "dissociation_energy_of_HfCl2(NMe2)⁺_into_these_in_ωB97M-V_eV": 2.89}, {"dissociative attachment": "e⁻ + HfCl2(NMe2) → HfCl2⁻ + NMe2", "eV": {"ωB97M-V": 2.68, "PBE0-D3(BJ)": 2.82, "r²SCAN-D4": 2.92, "B2GP-PLYP-D3(BJ)": 2.86, "CCSD(T)": 2.76}, "agreement": "They agree on its sign, and span 0.24 eV (9% of ωB97M-V's).", "of_which_eV": {"zero-point": -0.13, "spin–orbit": -0.06}, "dissociation_energy_of_HfCl2(NMe2)⁻_into_these_in_ωB97M-V_eV": 3.53}, {"dissociative attachment": "e⁻ + HfCl2(NMe2) → HfCl2 + NMe2⁻", "eV": {"ωB97M-V": 3.47, "PBE0-D3(BJ)": 3.7, "r²SCAN-D4": 3.75, "B2GP-PLYP-D3(BJ)": 3.75, "CCSD(T)": 3.59}, "agreement": "They agree on its sign, and span 0.28 eV (8% of ωB97M-V's).", "of_which_eV": {"zero-point": -0.2, "spin–orbit": -0.01}, "dissociation_energy_of_HfCl2(NMe2)⁻_into_these_in_ωB97M-V_eV": 4.32}, {"ion pair": "e⁻ + HfCl2(NMe2) → HfCl2⁻ + NMe2⁺ (rearranged) + e⁻", "eV": {"ωB97M-V": 8.44, "PBE0-D3(BJ)": 8.71, "r²SCAN-D4": 8.91, "B2GP-PLYP-D3(BJ)": 8.59, "CCSD(T)": 8.49}, "agreement": "They agree on its sign, and span 0.47 eV (6% of ωB97M-V's).", "of_which_eV": {"zero-point": 0.02, "spin–orbit": -0.06}}]}], "notes": ["In ωB97M-V the lowest dissociative ionisation here is e⁻ + HfCl2(NMe2) → HfCl2 + NMe2⁺ (rearranged) + 2 e⁻, at 9.69 eV. It's the lowest in the other methods too.", "Of the thresholds given, the lowest whose ion keeps its own bonds is e⁻ + HfCl2(NMe2) → HfCl2⁺ + NMe2 + 2 e⁻, at 11.60 eV.", "In ωB97M-V the lowest dissociative attachment here is e⁻ + HfCl2(NMe2) → HfCl(NMe2) + Cl⁻, at 1.58 eV. It's the lowest in the other methods too."]}, "structures": [{"species": "HfCl2(NMe2)", "spin": "doublet", "⟨S²⟩_in_ωB97M-V": 0.75, "in_ωB97X-D3(BJ)": {"parts": [{"part": "Hf", "count": 1, "Hirshfeld_charge_e": 0.56, "Hirshfeld_spin": 0.94}, {"part": "Cl", "count": 2, "distances_Å": {"Hf–Cl": 2.355}, "Hirshfeld_charge_e": -0.23, "Hirshfeld_spin": 0.02}, {"part": "NMe2", "count": 1, "distances_Å": {"Hf–N": 1.992}, "Hirshfeld_charge_e": -0.11, "Hirshfeld_spin": 0.02}], "angles_degrees": {"Cl–Hf–Cl": [128], "Cl–Hf–N": [116]}, "zero_point_energy_eV": 2.292, "atoms_Å": "Hf 0.000 0.000 0.000; Cl -1.267 -1.909 0.543; Cl -0.736 2.234 -0.120; C 2.542 -1.627 -0.418; N 1.926 -0.309 -0.407; C 2.862 0.759 -0.722; H 1.806 -2.399 -0.177; H 2.962 -1.856 -1.405; H 3.351 -1.690 0.320; H 3.294 0.621 -1.722; H 2.361 1.730 -0.703; H 3.684 0.788 0.004"}}, {"species": "HfCl2(NMe2)⁺", "spin": "singlet", "spins_relaxed": ["singlet", "triplet"], "starts_relaxed": {"by the learned potential": 44, "by DFT": 4}, "in_ωB97X-D3(BJ)": {"parts": [{"part": "Hf", "count": 1, "Hirshfeld_charge_e": 1.05}, {"part": "Cl", "count": 2, "distances_Å": {"Hf–Cl": 2.288}, "Hirshfeld_charge_e": -0.08}, {"part": "NMe2", "count": 1, "distances_Å": {"Hf–N": 1.937}, "Hirshfeld_charge_e": 0.11}], "angles_degrees": {"Cl–Hf–Cl": [117], "Cl–Hf–N": [111]}, "zero_point_energy_eV": 2.319, "atoms_Å": "Hf 0.000 0.000 0.000; Cl -1.311 -1.858 -0.250; Cl -0.827 1.976 -0.803; C 2.383 -1.662 -0.772; N 1.806 -0.317 -0.627; C 2.694 0.746 -1.117; H 1.695 -2.426 -0.404; H 2.594 -1.865 -1.825; H 3.314 -1.726 -0.203; H 2.911 0.592 -2.177; H 2.231 1.728 -0.998; H 3.632 0.731 -0.555"}}, {"species": "HfCl2(NMe2)⁻", "spin": "singlet", "spins_relaxed": ["singlet", "triplet"], "starts_relaxed": {"by the learned potential": 44, "by DFT": 5}, "in_ωB97X-D3(BJ)": {"parts": [{"part": "Hf", "count": 1, "Hirshfeld_charge_e": 0.04}, {"part": "Cl", "count": 2, "distances_Å": {"Hf–Cl": 2.409}, "Hirshfeld_charge_e": -0.35}, {"part": "NMe2", "count": 1, "distances_Å": {"Hf–N": 2.035}, "Hirshfeld_charge_e": -0.33}], "angles_degrees": {"Cl–Hf–Cl": [141], "Cl–Hf–N": [109, 110]}, "zero_point_energy_eV": 2.256, "atoms_Å": "Hf 0.000 0.000 0.000; Cl 1.303 0.626 -1.926; Cl 0.152 -1.334 2.000; C -2.039 2.188 -0.705; N -1.823 0.898 -0.097; C -3.031 0.311 0.429; H -2.455 2.916 0.011; H -1.094 2.596 -1.076; H -2.737 2.124 -1.557; H -2.818 -0.669 0.867; H -3.480 0.942 1.216; H -3.793 0.166 -0.354"}}], "notes_on_the_results": {"doubts": ["In the reference determinant of CCSD(T), HfCl2 is a mixture of spins (⟨S²⟩ is 0.51, against 0.00 for a pure singlet), which makes CCSD(T) and B2GP-PLYP-D3(BJ) less sure."]}, "run_times": ["ωB97X-D3(BJ) relaxations of a neutral species, with its vibrations, and its single points in four functionals and with spin–orbit coupling, and its ions at that structure, its Hartree–Fock orbitals and its dipole in small fields, in PySCF, 2 runs (11 to 12 atoms): 1,199 to 1,388 s each on 8 vCPUs (AMD EPYC, Intel Xeon).", "CCSD(T) in a quadruple-zeta basis, in PySCF, 12 runs (11 to 12 atoms): 211 to 6,350 s each on 16 vCPUs (AMD EPYC, Intel Xeon).", "search over the ions' shapes, conformers and spins, with the learned potential OrbMol-v2, 4 runs (3 to 12 atoms): 21 to 78 s each on 4 vCPUs (AMD EPYC).", "ωB97X-D3(BJ) relaxations of a cation, with its vibrations, and its single points in four functionals and with spin–orbit coupling, in PySCF, 2 runs (11 to 12 atoms): 833 to 972 s each on 8 vCPUs (AMD EPYC).", "ωB97X-D3(BJ) relaxations of an anion, with its vibrations, and its single points in four functionals and with spin–orbit coupling, in PySCF, 2 runs (11 to 12 atoms): 1,598 to 2,018 s each on 8 vCPUs (AMD EPYC).", "search over shapes, conformers and spins, with the learned potential OrbMol-v2 (11 atoms): 42 s on 4 vCPUs (AMD EPYC).", "ωB97X-D3(BJ) relaxations of a neutral species, with its vibrations, and its single points in four functionals and with spin–orbit coupling, and its ions at that structure, its Hartree–Fock orbitals and its dipole in small fields, in PySCF, 3 runs (1 to 9 atoms): 20 to 482 s each on 4 vCPUs (AMD EPYC).", "CCSD(T) in a quadruple-zeta basis, in PySCF, 6 runs (1 to 9 atoms): 6 to 250 s each on 4 vCPUs (AMD EPYC, Intel Xeon).", "ωB97X-D3(BJ) relaxations of a cation, with its vibrations, and its single points in four functionals and with spin–orbit coupling, in PySCF, 3 runs (1 to 9 atoms): 14 to 264 s each on 4 vCPUs (AMD EPYC, Intel Xeon).", "ωB97X-D3(BJ) relaxations of an anion, with its vibrations, and its single points in four functionals and with spin–orbit coupling, in PySCF, 3 runs (1 to 9 atoms): 13 to 387 s each on 4 vCPUs (AMD EPYC).", "CCSD(T) in a quadruple-zeta basis, in PySCF, 3 runs (3 atoms): 225 to 742 s each on 8 vCPUs (AMD EPYC)."]}